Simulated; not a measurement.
{"material": "amorphous Y₀.₆Al₀.₄O₁.₅ on 4H-SiC", "family": "amorphous insulators on GaN and silicon carbide", "design": {"channel": "4H-SiC", "host": "Y", "guest": "Al", "share": 0.4, "nitrogen": 0}, "what": "one periodic stack of amorphous Y₀.₆Al₀.₄O₁.₅ and 4H-SiC(0001), with two interfaces", "formula": "Al16Y24C120H24O72Si120", "method": "Quenched from the melt with the learned potential PET-MAD, and partly relaxed in r²SCAN with the channel's inner planes held. The barriers use this stack's line-up, HSE06 edges for the channel, and dielectric-dependent PBE0 edges for the vibrating glass. The channel is two mirrored halves, whose backs are capped with hydrogen and face each other across a gap.", "check_against_measurements": {"summary": "Barriers for holes were compared with 18 photoemission values from three groups, mostly of simple oxides on GaN. A change of insulator within one group's values was 0.63 eV off, against 1.03 eV for predicting no change, but among the metal oxides alone it was hardly better than predicting no change. Barriers for electrons failed the same check (1.6 eV off, no better than no change), and oxynitrides, the interface's own dipole and the other properties are unchecked.", "properties": {"barrier for holes": {"bar": "missed, with an error in a change of 0.63 eV, where 0.5 was allowed and predicting no change gives 1.03", "least_change_taken_as_resolved": "0.65 eV"}}, "failed": {"barrier for electrons": "an error in a change of 1.63 eV, against a bar of 0.50 and 1.60 for predicting no change"}}, "known_limit": "Against 12 measured cases on GaN and SiC, ten of this method's conduction edges were within about 0.8 eV, as often high as low. MgO's was about 3 eV too low, and that of an oxide of Al and Ti 1.5 eV too high. So a change in the barrier for electrons between insulators was no better than predicting none.", "caveats": ["By our own rule, a cell is partly crystallised if its cations' strongest Bragg peak is over half a perfect crystal's. Glassy ones have 0.15 to 0.4 of it, and some lie between.", "The hybrid's gaps of these glasses can miss those of real films by about 2 eV either way. Silica's is 9.9 eV against a measured 8.9 (Afanas'ev and Stesmans, 2000), and MgO's barriers on GaN are 2.3 eV for holes and 0.1 for electrons, against a measured 1.2 and 2.8 (Supardan and colleagues, 2019)."], "quench_ps": 13.8, "partly_crystallised": false, "strongest_bragg_peak_of_the_cations": 0.252, "barriers_ev": {"electrons": 1.355, "holes": 1.714}, "r2scan_gap_at_one_k_point_ev": 0.93, "largest_force_left_ev_angstrom": 0.051, "structure_from_learned_potential": {"lattice_angstrom": [[9.228, 5.328, 0.0], [-9.228, 5.328, 0.0], [0.0, 0.0, 45.637]], "sites_fractional": [["Si", 0.9908, 0.495, 0.601], ["Si", 0.1676, 0.8316, 0.5993], ["Si", 0.0058, 0.9988, 0.6004], ["Si", 0.1643, 0.3343, 0.6014], ["Si", 0.3356, 0.669, 0.6001], ["Si", 0.3319, 0.1711, 0.6], ["Si", 0.4992, 0.5043, 0.6006], ["Si", 0.672, 0.8387, 0.6006], ["Si", 0.4961, 0.9982, 0.6021], ["Si", 0.6584, 0.3336, 0.6008], ["Si", 0.8298, 0.666, 0.6023], ["Si", 0.8328, 0.1666, 0.6019], ["C", 0.1642, 0.6627, 0.5873], ["C", 0.3327, 0.0023, 0.5868], ["C", 0.1652, 0.1686, 0.5866], ["C", 0.3314, 0.5003, 0.5872], ["C", 0.5017, 0.8354, 0.5869], ["C", 0.4978, 0.3368, 0.5861], ["C", 0.6664, 0.6689, 0.5871], ["C", 0.8389, 0.0036, 0.5875], ["C", 0.6648, 0.167, 0.5886], ["C", 0.8277, 0.499, 0.5874], ["C", 0.9987, 0.8304, 0.5871], ["C", 0.9974, 0.3324, 0.5871], ["Si", 0.1661, 0.6655, 0.5455], ["Si", 0.3336, 0.0006, 0.5454], ["Si", 0.1661, 0.167, 0.5453], ["Si", 0.3329, 0.4998, 0.5455], ["Si", 0.5003, 0.8338, 0.5455], ["Si", 0.4999, 0.3342, 0.5451], ["Si", 0.6666, 0.6668, 0.5456], ["Si", 0.8347, 0.001, 0.5456], ["Si", 0.6663, 0.1667, 0.5461], ["Si", 0.8321, 0.4998, 0.5457], ["Si", 0.9994, 0.8326, 0.5454], ["Si", 0.9994, 0.3329, 0.5456], ["C", 0.1667, 0.5, 0.5316], ["C", 0.3333, 0.8333, 0.5316], ["C", 0.1667, 1.0, 0.5316], ["C", 0.3333, 0.3333, 0.5316], ["C", 0.5, 0.6667, 0.5316], ["C", 0.5, 0.1667, 0.5316], ["C", 0.6667, 0.5, 0.5316], ["C", 0.8333, 0.8333, 0.5316], ["C", 0.6667, 1.0, 0.5316], ["C", 0.8333, 0.3333, 0.5316], ["C", 0.0, 0.6667, 0.5316], ["C", 0.0, 0.1667, 0.5316], ["Si", 0.1667, 0.5, 0.4901], ["Si", 0.3333, 0.8333, 0.4901], ["Si", 0.1667, 1.0, 0.4901], ["Si", 0.3333, 0.3333, 0.4901], ["Si", 0.5, 0.6667, 0.4901], ["Si", 0.5, 0.1667, 0.4901], ["Si", 0.6667, 0.5, 0.4901], ["Si", 0.8333, 0.8333, 0.4901], ["Si", 0.6667, 1.0, 0.4901], ["Si", 0.8333, 0.3333, 0.4901], ["Si", 0.0, 0.6667, 0.4901], ["Si", 0.0, 0.1667, 0.4901], ["C", 0.1667, 0.6667, 0.4763], ["C", 0.3333, 0.0, 0.4763], ["C", 0.1667, 0.1667, 0.4763], ["C", 0.3333, 0.5, 0.4763], ["C", 0.5, 0.8333, 0.4763], ["C", 0.5, 0.3333, 0.4763], ["C", 0.6667, 0.6667, 0.4763], ["C", 0.8333, 0.0, 0.4763], ["C", 0.6667, 0.1667, 0.4763], ["C", 0.8333, 0.5, 0.4763], ["C", 0.0, 0.8333, 0.4763], ["C", 0.0, 0.3333, 0.4763], ["Si", 0.1667, 0.6667, 0.435], ["Si", 0.3333, 0.0, 0.435], ["Si", 0.1667, 0.1667, 0.435], ["Si", 0.3333, 0.5, 0.435], ["Si", 0.5, 0.8333, 0.435], ["Si", 0.5, 0.3333, 0.435], ["Si", 0.6667, 0.6667, 0.435], ["Si", 0.8333, 0.0, 0.435], ["Si", 0.6667, 0.1667, 0.435], ["Si", 0.8333, 0.5, 0.435], ["Si", 0.0, 0.8333, 0.435], ["Si", 0.0, 0.3333, 0.435], ["C", 1.0, 0.5, 0.4213], ["C", 0.1667, 0.8333, 0.4213], ["C", 0.0, 0.0, 0.4213], ["C", 0.1667, 0.3333, 0.4213], ["C", 0.3333, 0.6667, 0.4213], ["C", 0.3333, 0.1667, 0.4213], ["C", 0.5, 0.5, 0.4213], ["C", 0.6667, 0.8333, 0.4213], ["C", 0.5, 1.0, 0.4213], ["C", 0.6667, 0.3333, 0.4213], ["C", 0.8333, 0.6667, 0.4213], ["C", 0.8333, 0.1667, 0.4213], ["Si", 1.0, 0.5, 0.3798], ["Si", 0.1667, 0.8333, 0.3798], ["Si", 0.0, 0.0, 0.3798], ["Si", 0.1667, 0.3333, 0.3798], ["Si", 0.3333, 0.6667, 0.3798], ["Si", 0.3333, 0.1667, 0.3798], ["Si", 0.5, 0.5, 0.3798], ["Si", 0.6667, 0.8333, 0.3798], ["Si", 0.5, 1.0, 0.3798], ["Si", 0.6667, 0.3333, 0.3798], ["Si", 0.8333, 0.6667, 0.3798], ["Si", 0.8333, 0.1667, 0.3798], ["C", 0.1667, 0.6667, 0.366], ["C", 0.3333, 0.0, 0.366], ["C", 0.1667, 0.1667, 0.366], ["C", 0.3333, 0.5, 0.366], ["C", 0.5, 0.8333, 0.366], ["C", 0.5, 0.3333, 0.366], ["C", 0.6667, 0.6667, 0.366], ["C", 0.8333, 0.0, 0.366], ["C", 0.6667, 0.1667, 0.366], ["C", 0.8333, 0.5, 0.366], ["C", 0.0, 0.8333, 0.366], ["C", 0.0, 0.3333, 0.366], ["H", 0.1667, 0.6667, 0.3425], ["H", 0.3333, 0.0, 0.3425], ["H", 0.1667, 0.1667, 0.3425], ["H", 0.3333, 0.5, 0.3425], ["H", 0.5, 0.8333, 0.3425], ["H", 0.5, 0.3333, 0.3425], ["H", 0.6667, 0.6667, 0.3425], ["H", 0.8333, 0.0, 0.3425], ["H", 0.6667, 0.1667, 0.3425], ["H", 0.8333, 0.5, 0.3425], ["H", 0.0, 0.8333, 0.3425], ["H", 0.0, 0.3333, 0.3425], ["Si", 0.0005, 0.501, 0.9992], ["Si", 0.1693, 0.835, 0.0077], ["Si", 0.0057, 0.0058, 0.9997], ["Si", 0.1678, 0.3361, 0.0007], ["Si", 0.3417, 0.6676, 0.9989], ["Si", 0.3364, 0.1701, 0.0024], ["Si", 0.5019, 0.498, 0.9994], ["Si", 0.6703, 0.8392, 0.999], ["Si", 0.5029, 1.0, 0.0], ["Si", 0.6694, 0.3338, 0.0001], ["Si", 0.8328, 0.6684, 0.9983], ["Si", 0.8337, 0.1681, 0.0003], ["C", 0.17, 0.6669, 0.0125], ["C", 0.336, 0.0015, 0.0143], ["C", 0.1684, 0.1684, 0.0149], ["C", 0.3362, 0.5007, 0.0138], ["C", 0.5028, 0.8348, 0.0139], ["C", 0.5042, 0.3341, 0.0144], ["C", 0.6681, 0.6692, 0.0129], ["C", 0.8384, 0.0032, 0.0131], ["C", 0.6674, 0.1672, 0.0143], ["C", 0.8354, 0.5034, 0.0131], ["C", 0.0011, 0.8355, 0.0131], ["C", 0.0006, 0.3362, 0.0138], ["Si", 0.1672, 0.6657, 0.0555], ["Si", 0.3343, 0.0006, 0.0563], ["Si", 0.1664, 0.1673, 0.0557], ["Si", 0.3345, 0.5004, 0.055], ["Si", 0.5011, 0.8333, 0.055], ["Si", 0.5012, 0.3342, 0.0555], ["Si", 0.6664, 0.6669, 0.0545], ["Si", 0.8342, 0.0008, 0.0549], ["Si", 0.6671, 0.1668, 0.0553], ["Si", 0.833, 0.5002, 0.0548], ["Si", 0.9993, 0.8337, 0.0557], ["Si", 0.9996, 0.3336, 0.0551], ["C", 0.1667, 0.5, 0.0688], ["C", 0.3333, 0.8333, 0.0688], ["C", 0.1667, 1.0, 0.0688], ["C", 0.3333, 0.3333, 0.0688], ["C", 0.5, 0.6667, 0.0688], ["C", 0.5, 0.1667, 0.0688], ["C", 0.6667, 0.5, 0.0688], ["C", 0.8333, 0.8333, 0.0688], ["C", 0.6667, 1.0, 0.0688], ["C", 0.8333, 0.3333, 0.0688], ["C", 0.0, 0.6667, 0.0688], ["C", 0.0, 0.1667, 0.0688], ["Si", 0.1667, 0.5, 0.1103], ["Si", 0.3333, 0.8333, 0.1103], ["Si", 0.1667, 1.0, 0.1103], ["Si", 0.3333, 0.3333, 0.1103], ["Si", 0.5, 0.6667, 0.1103], ["Si", 0.5, 0.1667, 0.1103], ["Si", 0.6667, 0.5, 0.1103], ["Si", 0.8333, 0.8333, 0.1103], ["Si", 0.6667, 1.0, 0.1103], ["Si", 0.8333, 0.3333, 0.1103], ["Si", 0.0, 0.6667, 0.1103], ["Si", 0.0, 0.1667, 0.1103], ["C", 0.1667, 0.6667, 0.1242], ["C", 0.3333, 0.0, 0.1242], ["C", 0.1667, 0.1667, 0.1242], ["C", 0.3333, 0.5, 0.1242], ["C", 0.5, 0.8333, 0.1242], ["C", 0.5, 0.3333, 0.1242], ["C", 0.6667, 0.6667, 0.1242], ["C", 0.8333, 0.0, 0.1242], ["C", 0.6667, 0.1667, 0.1242], ["C", 0.8333, 0.5, 0.1242], ["C", 0.0, 0.8333, 0.1242], ["C", 0.0, 0.3333, 0.1242], ["Si", 0.1667, 0.6667, 0.1655], ["Si", 0.3333, 0.0, 0.1655], ["Si", 0.1667, 0.1667, 0.1655], ["Si", 0.3333, 0.5, 0.1655], ["Si", 0.5, 0.8333, 0.1655], ["Si", 0.5, 0.3333, 0.1655], ["Si", 0.6667, 0.6667, 0.1655], ["Si", 0.8333, 0.0, 0.1655], ["Si", 0.6667, 0.1667, 0.1655], ["Si", 0.8333, 0.5, 0.1655], ["Si", 0.0, 0.8333, 0.1655], ["Si", 0.0, 0.3333, 0.1655], ["C", 1.0, 0.5, 0.1792], ["C", 0.1667, 0.8333, 0.1792], ["C", 0.0, 0.0, 0.1792], ["C", 0.1667, 0.3333, 0.1792], ["C", 0.3333, 0.6667, 0.1792], ["C", 0.3333, 0.1667, 0.1792], ["C", 0.5, 0.5, 0.1792], ["C", 0.6667, 0.8333, 0.1792], ["C", 0.5, 1.0, 0.1792], ["C", 0.6667, 0.3333, 0.1792], ["C", 0.8333, 0.6667, 0.1792], ["C", 0.8333, 0.1667, 0.1792], ["Si", 1.0, 0.5, 0.2207], ["Si", 0.1667, 0.8333, 0.2207], ["Si", 0.0, 0.0, 0.2207], ["Si", 0.1667, 0.3333, 0.2207], ["Si", 0.3333, 0.6667, 0.2207], ["Si", 0.3333, 0.1667, 0.2207], ["Si", 0.5, 0.5, 0.2207], ["Si", 0.6667, 0.8333, 0.2207], ["Si", 0.5, 1.0, 0.2207], ["Si", 0.6667, 0.3333, 0.2207], ["Si", 0.8333, 0.6667, 0.2207], ["Si", 0.8333, 0.1667, 0.2207], ["C", 0.1667, 0.6667, 0.2345], ["C", 0.3333, 0.0, 0.2345], ["C", 0.1667, 0.1667, 0.2345], ["C", 0.3333, 0.5, 0.2345], ["C", 0.5, 0.8333, 0.2345], ["C", 0.5, 0.3333, 0.2345], ["C", 0.6667, 0.6667, 0.2345], ["C", 0.8333, 0.0, 0.2345], ["C", 0.6667, 0.1667, 0.2345], ["C", 0.8333, 0.5, 0.2345], ["C", 0.0, 0.8333, 0.2345], ["C", 0.0, 0.3333, 0.2345], ["H", 0.1667, 0.6667, 0.258], ["H", 0.3333, 0.0, 0.258], ["H", 0.1667, 0.1667, 0.258], ["H", 0.3333, 0.5, 0.258], ["H", 0.5, 0.8333, 0.258], ["H", 0.5, 0.3333, 0.258], ["H", 0.6667, 0.6667, 0.258], ["H", 0.8333, 0.0, 0.258], ["H", 0.6667, 0.1667, 0.258], ["H", 0.8333, 0.5, 0.258], ["H", 0.0, 0.8333, 0.258], ["H", 0.0, 0.3333, 0.258], ["O", 0.9933, 0.4934, 0.9632], ["O", 0.2286, 0.2195, 0.8055], ["Y", 0.4944, 0.2953, 0.9297], ["Al", 0.8154, 0.6587, 0.6758], ["O", 0.9995, 0.3306, 0.6931], ["O", 0.0029, 0.9639, 0.7581], ["Y", 0.4913, 0.5131, 0.7249], ["Y", 0.4217, 0.1376, 0.7149], ["Y", 0.8316, 0.2226, 0.7949], ["Al", 0.475, 0.3401, 0.6532], ["Al", 0.8566, 0.5023, 0.8296], ["O", 0.8018, 0.2784, 0.9127], ["Y", 0.2291, 0.0323, 0.7779], ["O", 0.8445, 0.121, 0.7507], ["O", 0.3984, 0.235, 0.7552], ["O", 0.6765, 0.8562, 0.9636], ["O", 0.6819, 0.3338, 0.9637], ["O", 0.4059, 0.4931, 0.7795], ["O", 0.7049, 0.5258, 0.8256], ["O", 0.8898, 0.0684, 0.8155], ["O", 0.1055, 0.4211, 0.797], ["Y", 0.0689, 0.0885, 0.8395], ["O", 0.6821, 0.8477, 0.852], ["O", 0.6244, 0.0132, 0.8033], ["Al", 0.1188, 0.9202, 0.6593], ["Al", 0.1035, 0.5724, 0.7814], ["Al", 0.2222, 0.3573, 0.7851], ["O", 0.4995, 0.803, 0.9106], ["O", 0.078, 0.2627, 0.8664], ["O", 0.0154, 0.0553, 0.7065], ["O", 0.6839, 0.7731, 0.7937], ["O", 0.3338, 0.1932, 0.6352], ["O", 0.161, 0.3195, 0.9655], ["Y", 0.2918, 0.7611, 0.7286], ["Y", 0.62, 0.0291, 0.9278], ["Al", 0.5006, 0.6847, 0.7819], ["O", 0.4965, 0.5034, 0.6373], ["O", 0.3429, 0.6731, 0.6365], ["O", 0.2872, 0.5238, 0.7068], ["Y", 0.5346, 0.7232, 0.6654], ["Y", 0.6616, 0.6305, 0.8636], ["Al", 0.2824, 0.969, 0.8952], ["O", 0.8298, 0.3298, 0.8363], ["O", 0.6889, 0.8514, 0.6359], ["O", 0.7283, 0.3354, 0.7755], ["O", 0.1725, 0.5092, 0.9008], ["O", 0.8353, 0.1669, 0.6385], ["O", 0.8266, 0.6668, 0.6376], ["Y", 0.8669, 0.745, 0.7815], ["Y", 0.455, 0.7744, 0.8578], ["O", 0.5302, 0.4759, 0.9028], ["O", 0.5021, 0.7401, 0.7453], ["Y", 0.8246, 0.4764, 0.736], ["O", 0.1572, 0.3365, 0.6378], ["O", 0.1767, 0.8578, 0.9261], ["O", 0.9647, 0.5943, 0.8607], ["O", 0.0317, 0.9983, 0.6372], ["Y", 0.5871, 0.6725, 0.9332], ["Y", 0.7764, 0.3054, 0.6682], ["O", 0.6626, 0.6622, 0.6927], ["Al", 0.9949, 0.1082, 0.7418], ["O", 0.152, 0.9754, 0.872], ["O", 0.4328, 0.7529, 0.8096], ["O", 0.8232, 0.1764, 0.9645], ["Y", 0.284, 0.3976, 0.8868], ["Y", 0.9619, 0.3797, 0.876], ["Al", 0.0325, 0.8841, 0.7223], ["O", 0.8423, 0.6874, 0.9631], ["O", 0.3373, 0.9741, 0.8127], ["O", 0.4622, 0.9813, 0.7537], ["Y", 0.5539, 0.3733, 0.7878], ["Y", 0.9656, 0.8361, 0.9284], ["O", 0.9696, 0.4769, 0.6367], ["O", 0.4953, 0.0015, 0.9651], ["O", 0.6639, 0.5368, 0.7554], ["O", 0.259, 0.2179, 0.9162], ["Al", 0.8436, 0.3383, 0.9483], ["O", 0.4617, 0.341, 0.6915], ["O", 0.3303, 0.1721, 0.9669], ["O", 0.1759, 0.8306, 0.6351], ["O", 0.7749, 0.7549, 0.904], ["O", 0.062, 0.5128, 0.7437], ["O", 0.3455, 0.6635, 0.9639], ["O", 0.6556, 0.1941, 0.7079], ["O", 0.142, 0.2893, 0.7487], ["Al", 0.4318, 0.908, 0.7913], ["O", 0.481, 0.875, 0.6914], ["O", 0.2896, 0.007, 0.6772], ["O", 0.4356, 0.5678, 0.858], ["O", 0.9426, 0.7099, 0.7401], ["Al", 0.184, 0.1838, 0.9503], ["O", 0.4607, 0.093, 0.908], ["Y", 0.6368, 0.9946, 0.7291], ["Y", 0.0008, 0.1521, 0.6648], ["Al", 0.7149, 0.9213, 0.8163], ["O", 0.2066, 0.726, 0.6842], ["O", 0.9821, 0.8176, 0.6851], ["Al", 0.3466, 0.8827, 0.6639], ["O", 0.8136, 0.5029, 0.6892], ["O", 0.0292, 0.0165, 0.9631], ["O", 0.2452, 0.7475, 0.7766], ["O", 0.506, 0.4852, 0.9641], ["O", 0.2948, 0.8263, 0.8765], ["O", 0.631, 0.3315, 0.6374], ["O", 0.2147, 0.9422, 0.7325], ["Al", 0.1188, 0.4063, 0.7238], ["Y", 0.1412, 0.8046, 0.8392], ["O", 0.0353, 0.8919, 0.8135], ["Y", 0.2612, 0.7058, 0.9239], ["Y", 0.1539, 0.529, 0.6639], ["O", 0.4842, 0.9853, 0.6375], ["O", 0.9754, 0.6029, 0.8004]]}, "structure_after_r2scan": {"lattice_angstrom": [[9.228, 5.328, 0.0], [-9.228, 5.328, 0.0], [0.0, 0.0, 45.637]], "sites_fractional": [["Si", 0.9904, 0.4938, 0.6007], ["Si", 0.1668, 0.8307, 0.599], ["Si", 0.0049, 0.9968, 0.6002], ["Si", 0.164, 0.3328, 0.6009], ["Si", 0.3349, 0.6673, 0.5998], ["Si", 0.3314, 0.1697, 0.5998], ["Si", 0.4986, 0.5025, 0.6003], ["Si", 0.6705, 0.8367, 0.6004], ["Si", 0.4952, 0.9964, 0.6018], ["Si", 0.6583, 0.3323, 0.6006], ["Si", 0.8292, 0.6645, 0.6019], ["Si", 0.8324, 0.1652, 0.6015], ["C", 0.1638, 0.662, 0.5871], ["C", 0.3322, 0.0011, 0.5867], ["C", 0.1645, 0.1668, 0.5865], ["C", 0.3312, 0.499, 0.5869], ["C", 0.5009, 0.8341, 0.5867], ["C", 0.4977, 0.3355, 0.5859], ["C", 0.6657, 0.6675, 0.5869], ["C", 0.8378, 0.0017, 0.5874], ["C", 0.6641, 0.1656, 0.5885], ["C", 0.8274, 0.4979, 0.5872], ["C", 0.9982, 0.829, 0.5868], ["C", 0.9971, 0.3314, 0.5868], ["Si", 0.1659, 0.6653, 0.5455], ["Si", 0.3335, 0.0005, 0.5455], ["Si", 0.166, 0.1668, 0.5453], ["Si", 0.3329, 0.4996, 0.5455], ["Si", 0.5001, 0.8335, 0.5455], ["Si", 0.4999, 0.334, 0.5451], ["Si", 0.6664, 0.6665, 0.5456], ["Si", 0.8347, 0.0007, 0.5457], ["Si", 0.6662, 0.1664, 0.5461], ["Si", 0.832, 0.4995, 0.5457], ["Si", 0.9992, 0.8323, 0.5454], ["Si", 0.9994, 0.3327, 0.5456], ["C", 0.1667, 0.5, 0.5316], ["C", 0.3333, 0.8333, 0.5316], ["C", 0.1667, 1.0, 0.5316], ["C", 0.3333, 0.3333, 0.5316], ["C", 0.5, 0.6667, 0.5316], ["C", 0.5, 0.1667, 0.5316], ["C", 0.6667, 0.5, 0.5316], ["C", 0.8333, 0.8333, 0.5316], ["C", 0.6667, 1.0, 0.5316], ["C", 0.8333, 0.3333, 0.5316], ["C", 0.0, 0.6667, 0.5316], ["C", 0.0, 0.1667, 0.5316], ["Si", 0.1667, 0.5, 0.4901], ["Si", 0.3333, 0.8333, 0.4901], ["Si", 0.1667, 1.0, 0.4901], ["Si", 0.3333, 0.3333, 0.4901], ["Si", 0.5, 0.6667, 0.4901], ["Si", 0.5, 0.1667, 0.4901], ["Si", 0.6667, 0.5, 0.4901], ["Si", 0.8333, 0.8333, 0.4901], ["Si", 0.6667, 1.0, 0.4901], ["Si", 0.8333, 0.3333, 0.4901], ["Si", 0.0, 0.6667, 0.4901], ["Si", 0.0, 0.1667, 0.4901], ["C", 0.1667, 0.6667, 0.4763], ["C", 0.3333, 0.0, 0.4763], ["C", 0.1667, 0.1667, 0.4763], ["C", 0.3333, 0.5, 0.4763], ["C", 0.5, 0.8333, 0.4763], ["C", 0.5, 0.3333, 0.4763], ["C", 0.6667, 0.6667, 0.4763], ["C", 0.8333, 0.0, 0.4763], ["C", 0.6667, 0.1667, 0.4763], ["C", 0.8333, 0.5, 0.4763], ["C", 0.0, 0.8333, 0.4763], ["C", 0.0, 0.3333, 0.4763], ["Si", 0.1667, 0.6667, 0.435], ["Si", 0.3333, 0.0, 0.435], ["Si", 0.1667, 0.1667, 0.435], ["Si", 0.3333, 0.5, 0.435], ["Si", 0.5, 0.8333, 0.435], ["Si", 0.5, 0.3333, 0.435], ["Si", 0.6667, 0.6667, 0.435], ["Si", 0.8333, 0.0, 0.435], ["Si", 0.6667, 0.1667, 0.435], ["Si", 0.8333, 0.5, 0.435], ["Si", 0.0, 0.8333, 0.435], ["Si", 0.0, 0.3333, 0.435], ["C", 1.0, 0.5, 0.4213], ["C", 0.1667, 0.8333, 0.4213], ["C", 0.0, 0.0, 0.4213], ["C", 0.1667, 0.3333, 0.4213], ["C", 0.3333, 0.6667, 0.4213], ["C", 0.3333, 0.1667, 0.4213], ["C", 0.5, 0.5, 0.4213], ["C", 0.6667, 0.8333, 0.4213], ["C", 0.5, 1.0, 0.4213], ["C", 0.6667, 0.3333, 0.4213], ["C", 0.8333, 0.6667, 0.4213], ["C", 0.8333, 0.1667, 0.4213], ["Si", 1.0, 0.5, 0.3798], ["Si", 0.1667, 0.8333, 0.3798], ["Si", 0.0, 0.0, 0.3798], ["Si", 0.1667, 0.3333, 0.3798], ["Si", 0.3333, 0.6667, 0.3798], ["Si", 0.3333, 0.1667, 0.3798], ["Si", 0.5, 0.5, 0.3798], ["Si", 0.6667, 0.8333, 0.3798], ["Si", 0.5, 1.0, 0.3798], ["Si", 0.6667, 0.3333, 0.3798], ["Si", 0.8333, 0.6667, 0.3798], ["Si", 0.8333, 0.1667, 0.3798], ["C", 0.1667, 0.6667, 0.366], ["C", 0.3333, 0.0, 0.366], ["C", 0.1667, 0.1667, 0.366], ["C", 0.3333, 0.5, 0.366], ["C", 0.5, 0.8333, 0.366], ["C", 0.5, 0.3333, 0.366], ["C", 0.6667, 0.6667, 0.366], ["C", 0.8333, 0.0, 0.366], ["C", 0.6667, 0.1667, 0.366], ["C", 0.8333, 0.5, 0.366], ["C", 0.0, 0.8333, 0.366], ["C", 0.0, 0.3333, 0.366], ["H", 0.1667, 0.6667, 0.3425], ["H", 0.3333, 0.0, 0.3425], ["H", 0.1667, 0.1667, 0.3425], ["H", 0.3333, 0.5, 0.3425], ["H", 0.5, 0.8333, 0.3425], ["H", 0.5, 0.3333, 0.3425], ["H", 0.6667, 0.6667, 0.3425], ["H", 0.8333, 0.0, 0.3425], ["H", 0.6667, 0.1667, 0.3425], ["H", 0.8333, 0.5, 0.3425], ["H", 0.0, 0.8333, 0.3425], ["H", 0.0, 0.3333, 0.3425], ["Si", 0.9987, 0.4989, 0.9987], ["Si", 0.1683, 0.834, 0.007], ["Si", 0.004, 0.004, 0.9995], ["Si", 0.1667, 0.3346, 0.0001], ["Si", 0.3406, 0.6659, 0.9986], ["Si", 0.335, 0.1684, 0.0023], ["Si", 0.5004, 0.4962, 0.9991], ["Si", 0.669, 0.8375, 0.9984], ["Si", 0.5007, 0.9981, 0.9998], ["Si", 0.6679, 0.3321, 1.0], ["Si", 0.8311, 0.6661, 0.998], ["Si", 0.8322, 0.1661, 0.9999], ["C", 0.1686, 0.6657, 0.012], ["C", 0.3347, 0.0003, 0.0144], ["C", 0.1673, 0.1672, 0.0147], ["C", 0.3348, 0.4989, 0.0136], ["C", 0.5018, 0.8334, 0.0137], ["C", 0.5031, 0.3327, 0.0142], ["C", 0.6668, 0.6677, 0.0126], ["C", 0.8368, 0.0015, 0.0129], ["C", 0.6662, 0.1656, 0.0141], ["C", 0.8342, 0.5017, 0.0129], ["C", 0.9998, 0.8338, 0.0128], ["C", 0.9998, 0.3344, 0.0135], ["Si", 0.167, 0.6657, 0.0554], ["Si", 0.334, 0.0003, 0.0562], ["Si", 0.1662, 0.1671, 0.0555], ["Si", 0.3343, 0.5001, 0.0547], ["Si", 0.501, 0.833, 0.0547], ["Si", 0.501, 0.3338, 0.0553], ["Si", 0.666, 0.6664, 0.0543], ["Si", 0.8339, 0.0006, 0.0547], ["Si", 0.6667, 0.1663, 0.0551], ["Si", 0.8327, 0.4997, 0.0546], ["Si", 0.9993, 0.8335, 0.0556], ["Si", 0.9994, 0.3333, 0.0548], ["C", 0.1667, 0.5, 0.0688], ["C", 0.3333, 0.8333, 0.0688], ["C", 0.1667, 1.0, 0.0688], ["C", 0.3333, 0.3333, 0.0688], ["C", 0.5, 0.6667, 0.0688], ["C", 0.5, 0.1667, 0.0688], ["C", 0.6667, 0.5, 0.0688], ["C", 0.8333, 0.8333, 0.0688], ["C", 0.6667, 1.0, 0.0688], ["C", 0.8333, 0.3333, 0.0688], ["C", 0.0, 0.6667, 0.0688], ["C", 0.0, 0.1667, 0.0688], ["Si", 0.1667, 0.5, 0.1103], ["Si", 0.3333, 0.8333, 0.1103], ["Si", 0.1667, 1.0, 0.1103], ["Si", 0.3333, 0.3333, 0.1103], ["Si", 0.5, 0.6667, 0.1103], ["Si", 0.5, 0.1667, 0.1103], ["Si", 0.6667, 0.5, 0.1103], ["Si", 0.8333, 0.8333, 0.1103], ["Si", 0.6667, 1.0, 0.1103], ["Si", 0.8333, 0.3333, 0.1103], ["Si", 0.0, 0.6667, 0.1103], ["Si", 0.0, 0.1667, 0.1103], ["C", 0.1667, 0.6667, 0.1242], ["C", 0.3333, 0.0, 0.1242], ["C", 0.1667, 0.1667, 0.1242], ["C", 0.3333, 0.5, 0.1242], ["C", 0.5, 0.8333, 0.1242], ["C", 0.5, 0.3333, 0.1242], ["C", 0.6667, 0.6667, 0.1242], ["C", 0.8333, 0.0, 0.1242], ["C", 0.6667, 0.1667, 0.1242], ["C", 0.8333, 0.5, 0.1242], ["C", 0.0, 0.8333, 0.1242], ["C", 0.0, 0.3333, 0.1242], ["Si", 0.1667, 0.6667, 0.1655], ["Si", 0.3333, 0.0, 0.1655], ["Si", 0.1667, 0.1667, 0.1655], ["Si", 0.3333, 0.5, 0.1655], ["Si", 0.5, 0.8333, 0.1655], ["Si", 0.5, 0.3333, 0.1655], ["Si", 0.6667, 0.6667, 0.1655], ["Si", 0.8333, 0.0, 0.1655], ["Si", 0.6667, 0.1667, 0.1655], ["Si", 0.8333, 0.5, 0.1655], ["Si", 0.0, 0.8333, 0.1655], ["Si", 0.0, 0.3333, 0.1655], ["C", 1.0, 0.5, 0.1792], ["C", 0.1667, 0.8333, 0.1792], ["C", 0.0, 0.0, 0.1792], ["C", 0.1667, 0.3333, 0.1792], ["C", 0.3333, 0.6667, 0.1792], ["C", 0.3333, 0.1667, 0.1792], ["C", 0.5, 0.5, 0.1792], ["C", 0.6667, 0.8333, 0.1792], ["C", 0.5, 1.0, 0.1792], ["C", 0.6667, 0.3333, 0.1792], ["C", 0.8333, 0.6667, 0.1792], ["C", 0.8333, 0.1667, 0.1792], ["Si", 1.0, 0.5, 0.2207], ["Si", 0.1667, 0.8333, 0.2207], ["Si", 0.0, 0.0, 0.2207], ["Si", 0.1667, 0.3333, 0.2207], ["Si", 0.3333, 0.6667, 0.2207], ["Si", 0.3333, 0.1667, 0.2207], ["Si", 0.5, 0.5, 0.2207], ["Si", 0.6667, 0.8333, 0.2207], ["Si", 0.5, 1.0, 0.2207], ["Si", 0.6667, 0.3333, 0.2207], ["Si", 0.8333, 0.6667, 0.2207], ["Si", 0.8333, 0.1667, 0.2207], ["C", 0.1667, 0.6667, 0.2345], ["C", 0.3333, 0.0, 0.2345], ["C", 0.1667, 0.1667, 0.2345], ["C", 0.3333, 0.5, 0.2345], ["C", 0.5, 0.8333, 0.2345], ["C", 0.5, 0.3333, 0.2345], ["C", 0.6667, 0.6667, 0.2345], ["C", 0.8333, 0.0, 0.2345], ["C", 0.6667, 0.1667, 0.2345], ["C", 0.8333, 0.5, 0.2345], ["C", 0.0, 0.8333, 0.2345], ["C", 0.0, 0.3333, 0.2345], ["H", 0.1667, 0.6667, 0.258], ["H", 0.3333, 0.0, 0.258], ["H", 0.1667, 0.1667, 0.258], ["H", 0.3333, 0.5, 0.258], ["H", 0.5, 0.8333, 0.258], ["H", 0.5, 0.3333, 0.258], ["H", 0.6667, 0.6667, 0.258], ["H", 0.8333, 0.0, 0.258], ["H", 0.6667, 0.1667, 0.258], ["H", 0.8333, 0.5, 0.258], ["H", 0.0, 0.8333, 0.258], ["H", 0.0, 0.3333, 0.258], ["O", 0.9897, 0.4896, 0.9626], ["O", 0.216, 0.2071, 0.8048], ["Y", 0.492, 0.2908, 0.9299], ["Al", 0.811, 0.6521, 0.6753], ["O", 0.9964, 0.3252, 0.6923], ["O", 0.9945, 0.954, 0.7577], ["Y", 0.4854, 0.5059, 0.7244], ["Y", 0.4151, 0.1298, 0.7151], ["Y", 0.8276, 0.2136, 0.7947], ["Al", 0.4752, 0.3384, 0.653], ["Al", 0.8527, 0.494, 0.8293], ["O", 0.7974, 0.2741, 0.9125], ["Y", 0.2225, 0.0219, 0.7776], ["O", 0.8442, 0.1201, 0.75], ["O", 0.3912, 0.2258, 0.7556], ["O", 0.6756, 0.8532, 0.9629], ["O", 0.6791, 0.3304, 0.9634], ["O", 0.398, 0.4843, 0.7783], ["O", 0.7039, 0.5214, 0.8249], ["O", 0.8761, 0.0547, 0.8162], ["O", 0.0979, 0.4094, 0.7961], ["Y", 0.058, 0.0779, 0.8392], ["O", 0.6656, 0.8347, 0.8516], ["O", 0.6185, 0.0007, 0.7984], ["Al", 0.1141, 0.9146, 0.6593], ["Al", 0.0962, 0.561, 0.7808], ["Al", 0.2157, 0.347, 0.7844], ["O", 0.4942, 0.7951, 0.9102], ["O", 0.0705, 0.2529, 0.8669], ["O", 0.0082, 0.0472, 0.7059], ["O", 0.6764, 0.7604, 0.7934], ["O", 0.3345, 0.1926, 0.6349], ["O", 0.1613, 0.3181, 0.9648], ["Y", 0.2874, 0.7545, 0.7278], ["Y", 0.6146, 0.0224, 0.9278], ["Al", 0.4933, 0.6753, 0.7817], ["O", 0.4962, 0.501, 0.6369], ["O", 0.3419, 0.6696, 0.6361], ["O", 0.2814, 0.5189, 0.707], ["Y", 0.5321, 0.7228, 0.6655], ["Y", 0.6568, 0.6231, 0.8632], ["Al", 0.2769, 0.9643, 0.8957], ["O", 0.8257, 0.3215, 0.8362], ["O", 0.6845, 0.8478, 0.6357], ["O", 0.7217, 0.3251, 0.7756], ["O", 0.1779, 0.5126, 0.8978], ["O", 0.8359, 0.1645, 0.638], ["O", 0.8256, 0.6642, 0.6371], ["Y", 0.8599, 0.7327, 0.7816], ["Y", 0.438, 0.7527, 0.8583], ["O", 0.527, 0.4703, 0.9024], ["O", 0.4985, 0.737, 0.7454], ["Y", 0.8146, 0.4626, 0.7352], ["O", 0.1561, 0.3344, 0.6372], ["O", 0.1715, 0.8518, 0.9265], ["O", 0.9608, 0.5856, 0.8605], ["O", 0.03, 0.995, 0.6368], ["Y", 0.585, 0.6675, 0.9331], ["Y", 0.7737, 0.299, 0.6681], ["O", 0.657, 0.6541, 0.6919], ["Al", 0.9902, 0.1001, 0.7413], ["O", 0.1457, 0.9699, 0.8724], ["O", 0.43, 0.7454, 0.81], ["O", 0.821, 0.1729, 0.9641], ["Y", 0.2788, 0.3871, 0.8863], ["Y", 0.9569, 0.3728, 0.8758], ["Al", 0.0233, 0.8733, 0.7222], ["O", 0.8384, 0.6825, 0.9627], ["O", 0.3266, 0.9582, 0.8122], ["O", 0.4459, 0.9736, 0.7532], ["Y", 0.5491, 0.3659, 0.7876], ["Y", 0.9615, 0.8337, 0.9286], ["O", 0.9695, 0.4748, 0.6363], ["O", 0.4899, 0.9969, 0.9648], ["O", 0.6561, 0.5248, 0.7545], ["O", 0.2553, 0.2102, 0.916], ["Al", 0.839, 0.3332, 0.9482], ["O", 0.4582, 0.3352, 0.6913], ["O", 0.3286, 0.1687, 0.9667], ["O", 0.1741, 0.8291, 0.6348], ["O", 0.7726, 0.7498, 0.9034], ["O", 0.0513, 0.5014, 0.7432], ["O", 0.3451, 0.6599, 0.9635], ["O", 0.6533, 0.1938, 0.7087], ["O", 0.1389, 0.2812, 0.7476], ["Al", 0.4204, 0.8936, 0.7905], ["O", 0.4801, 0.8775, 0.6919], ["O", 0.2861, 0.0046, 0.6769], ["O", 0.429, 0.5499, 0.8564], ["O", 0.9324, 0.6988, 0.7397], ["Al", 0.1827, 0.1803, 0.9504], ["O", 0.4569, 0.0882, 0.9078], ["Y", 0.6297, 0.9919, 0.7315], ["Y", 0.0014, 0.1499, 0.6643], ["Al", 0.7001, 0.9075, 0.8157], ["O", 0.207, 0.7233, 0.6832], ["O", 0.9779, 0.8097, 0.6849], ["Al", 0.3454, 0.8825, 0.6638], ["O", 0.8101, 0.4967, 0.6885], ["O", 0.0264, 0.0147, 0.9628], ["O", 0.2428, 0.7321, 0.7756], ["O", 0.5039, 0.4817, 0.9638], ["O", 0.2894, 0.8222, 0.8769], ["O", 0.631, 0.329, 0.6371], ["O", 0.2053, 0.9334, 0.732], ["Al", 0.1119, 0.3983, 0.7235], ["Y", 0.1342, 0.7988, 0.8399], ["O", 0.0272, 0.8825, 0.8136], ["Y", 0.2567, 0.7001, 0.9241], ["Y", 0.1521, 0.5244, 0.6635], ["O", 0.482, 0.982, 0.6372], ["O", 0.9714, 0.5942, 0.8001]]}, "definitions": "The barrier for holes is the channel's valence edge less the insulator's, and that for electrons is the insulator's conduction edge less the channel's. By our own rule, the glass's valence edge passes over one filled level for every 20 anions, which in oxides usually puts it 0.2 to 0.7 eV under the highest, and with nitrogen can put it further. Its conduction edge passes over up to as many empty levels that are spread over fewer than ten atoms.", "run_times": ["r²SCAN and HSE06 on the channel's crystal (8 atoms): 8 s on 16 vCPUs (Intel Xeon).", "melt, quench and vibrations of the glass with PET-MAD, 6 runs (105 atoms): 1,989 to 2,184 s each on 4 vCPUs (AMD EPYC).", "r²SCAN relaxation of the glass in the DFT code, 6 runs (105 atoms): 94 to 702 s each on 16 vCPUs (AMD EPYC, Intel Xeon).", "levels of the glass in the DFT code, once with HSE06 and twice with dielectric-dependent PBE0, 6 runs (105 atoms): 182 to 399 s each on 16 vCPUs (AMD EPYC, Intel Xeon).", "melt and quench of the insulator on the channel with PET-MAD, 10 runs (280 atoms): 709 to 1,714 s each on 16 vCPUs (AMD EPYC, Intel Xeon).", "r²SCAN relaxation of the stack in the DFT code, 10 runs (376 atoms): 167 to 367 s each on 16 vCPUs (AMD EPYC)."]}